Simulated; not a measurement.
{"formula": "C4HN7O3", "space_group": "P2_1/c", "property": "Bader charges", "method": {"name": "r²SCAN+rVV10, with Bader's analysis of the density", "program": "our DFT code", "known_error": "In our tests on over 100 crystals, our DFT code's and VASP's mean charges of an element differed by 0.01 e in the median, and by about 0.3 e at most, in perchlorates, where our DFT code's match a calculation with all the electrons."}, "notes": ["Sites are numbered by element in the order of the structure's list, and are given only where an element's atoms differ by 0.05 e or more.", "A Bader charge is not an oxidation state: in a salt it's usually smaller, and in an alloy it also counts how the atoms share the space.", "Our own script averages the atoms' charges, and gives any maximum of the density on a bond between two like atoms of a non-metal or metalloid to those atoms.", "The remaining notes are on the crystal's structure and ground state.", "In a crystal of molecules, the gap in r²SCAN+rVV10 was typically 35 to 45% narrower than by G₀W₀ in our tests."], "values": {"mean_charges_e": {"C": 0.89, "H": 0.65, "O": -0.5, "N": -0.39}, "charges_of_unlike_sites_e": {"C1": 1.2, "C2": 0.7, "C3": 0.59, "C4": 1.06, "O1": -0.75, "O2": -0.32, "O3": -0.42, "N1": -0.57, "N2": -0.5, "N3": -0.48, "N4": -1.25, "N5": -0.14, "N6": 0.05, "N7": 0.19}, "mean_basin_volumes_Å3": {"C": 7.8, "H": 1.6, "O": 14.8, "N": 14.1}}, "structure": {"cell": {"a": 9.317, "b": 5.114, "c": 16.925, "beta": 117}, "sites": [["C", "4e", 0.077, 0.0808, 0.1465], ["C", "4e", 0.0806, 0.586, 0.3563], ["C", "4e", 0.2105, 0.0867, 0.9051], ["C", "4e", 0.2255, 0.1995, 0.4597], ["H", "4e", 0.2509, 0.7489, 0.5708], ["O", "4e", 0.2485, 0.5975, 0.6063], ["O", "4e", 0.2779, 0.712, 0.3321], ["O", "4e", 0.469, 0.0923, 0.9128], ["N", "4e", 0.0982, 0.8975, 0.1005], ["N", "4e", 0.1226, 0.7593, 0.314], ["N", "4e", 0.1821, 0.272, 0.1999], ["N", "4e", 0.2421, 0.0197, 0.5042], ["N", "4e", 0.3113, 0.1843, 0.6977], ["N", "4e", 0.3344, 0.0137, 0.8902], ["N", "4e", 0.4307, 0.1095, 0.7055]], "relaxed_in": "r²SCAN+rVV10", "starting_structure": "a measured one from the Crystallography Open Database"}, "ground_state": {"method": "r²SCAN+rVV10", "program": "our DFT code", "energy_above_hull_meV_per_atom": 774, "magnetic_order": "none"}, "notes_on_the_results": {"notes": ["The basins leave out 2% of the cell, where the density is under 0.001 electrons per bohr³.", "The remaining notes are on the crystal's structure and ground state.", "Its volume ends 7% smaller than in the measured structure from which it began. The calculation leaves out thermal and zero-point expansion."]}, "run_times": {"this_property": ["Our DFT code, r²SCAN+rVV10 single point with Bader charges (60 atoms, 60 k-points): 38 s on 16 vCPUs (Intel Xeon)."]}}